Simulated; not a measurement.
{"formula": "Ti2CS", "space_group": "P6_3/mmc", "property": "relaxed structure and ground state", "method": {"name": "HSEsol", "program": "dft", "in_general": "The crystal is relaxed with density functional theory in a plane-wave PAW code, using HSEsol, a hybrid of PBEsol with a quarter of exact exchange at short range, with spin. DFT starts from a learned potential's guess (PET-MAD or PET-OMat) where that lies near the starting structure, and from the starting structure too where the guess goes far. A few collinear magnetic orders are tried wherever a moment survives, and the relaxation keeps the starting symmetry unless such an order lowers it. All this is at 0 K, for perfectly ordered crystals, without zero-point energy, spin–orbit coupling, a Hubbard U or long-range dispersion forces. Here r²SCAN relaxes each crystal first and searches its magnetic orders. HSEsol then relaxes it again on a coarser k-mesh, and its energy is corrected to the usual mesh by the change that r²SCAN shows between the two. In HSE06, where we tested it, that leaves an error of about 2 meV per atom in an insulator, and up to 20 in a metal. Where both functionals give a crystal no moments and a gap of over 0.15 eV, and r²SCAN shows that the coarser mesh displaces its structure, that is corrected in the same way.", "caveats": ["HSEsol keeps HSE06's screening length, which HSE06's authors chose partly by its agreement with 13 solids' measured band gaps."]}, "notes": ["HSEsol began from r²SCAN's result, and ran on a coarser k-mesh. Its energy is corrected to the usual mesh by the change that r²SCAN shows between the two, which in a metal leaves it uncertain by 5 to 20 meV per atom."], "structure": {"cell": {"a": 3.153, "c": 11.096}, "sites": [["Ti", "4f", "1/3", "2/3", 0.5994], ["C", "2a", 0, 0, 0], ["S", "2c", "1/3", "2/3", 0.25]], "relaxed_in": "HSEsol", "starting_structure": "a measured one from the Crystallography Open Database", "before_relaxation": {"space_group": "P6_3/mmc", "cell": {"a": 3.21, "c": 11.2}, "sites": [["Ti", "4f", "1/3", "2/3", 0.599], ["C", "2a", 0, 0, 0], ["S", "2c", "1/3", "2/3", 0.25]]}}, "values": {"volume_Å3_per_atom": 11.94, "density_g_per_cm3": 4.86, "formation_energy_eV_per_atom": -1.482, "band_gap_eV": 0.0, "magnetic_order": "none"}, "measured": ["Measured at an unlisted temperature: a = 3.210 Å and c = 11.200 Å (Wyckoff, Crystal Structures, volume 1, 1963; COD 9008971). The relaxed volume is 4.4% smaller. In the measured cell, the relaxed fractional coordinates put every atom within 0.01 Å of its measured place."], "notes_on_the_results": {"notes": ["Relaxed Ti₂CS: space group P6_3/mmc, 8 atoms in the primitive cell, 11.94 Å³ per atom, 4.86 g/cm³", "Neighbours: Ti has 3 C at 2.13 Å, 3 S at 2.47 Å and 10 Ti (3 at 2.86, 6 at 3.15 and 1 at 3.34 Å) [TiC₃S₃ octahedron, angles 79 to 96°]. C has 6 Ti at 2.13 Å. S has 6 Ti at 2.47 Å.", "Formation energy: −1.482 eV per atom, from ω-Ti (space group P6/mmm, ferrimagnetic in the lowest state that our search found in HSEsol, unlike the real metal; HSEsol puts this form 27 meV per atom lower than hcp Ti), graphite (space group P6_3/mmc) and orthorhombic S₈ (space group Fddd).", "Magnetism: no moments. No lower state with moments came from a search in r²SCAN, or from a start with high spins in HSEsol.", "r²SCAN had relaxed the crystal to 12.46 Å³ per atom.", "Band gap (HSEsol): none, so it is a metal."]}, "run_times": {"this_calculation": ["r²SCAN single point, 7 runs (8 atoms): from 8 s (484 k-points, light settings) to 18 s (484 k-points, spin-polarised, light settings) on 4 vCPUs (Intel Xeon), summing to 94 s.", "r²SCAN relaxation (8 atoms, 576 k-points, 6 steps): 28 s on 4 vCPUs (Intel Xeon).", "HSEsol single point, 4 runs (8 atoms, 192 k-points): from 23 s to 58 s (spin-polarised) on 16 vCPUs, summing to 2.5 min.", "PBEsol+U single point (8 atoms, 50 k-points, spin-polarised): 11 s on 4 vCPUs (Intel Xeon).", "HSEsol relaxation (8 atoms, 192 k-points, 6 steps): 91 s on 16 vCPUs (AMD EPYC).", "Together these used 74 vCPU-minutes."]}}